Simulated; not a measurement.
{"material": "amorphous Ta₇₆Ti₁₄Ge₁₀ oxide", "family": "optical oxide films and glasses", "design": {"base": "Ta", "second": "Ge", "second_percent": 10, "third": "Ti", "third_percent": 14, "fourth": null, "fourth_percent": 0}, "nominal_atomic_percent": {"Ge": 2.96, "O": 70.41, "Ta": 22.49, "Ti": 4.14}, "method": "The learned potential PET-MAD-S 1.6 cooled 6 melts of about 98 atoms (starting temperature 3800 to 4400 K) at 84 to 98 K/ps, with its pressure corrected to DFT's, to 45% of their starting temperature, and then to 300 K in a few ps. r²SCAN+rVV10 then relaxed each glass's atoms and volume at 0 K. Springs kept the hot anions from pairing. So fast a quench leaves more disorder than a real glass has, and the composition may really crystallise or unmix. VASP then calculated the cells in r²SCAN+rVV10 at one k-point, without spin. A cell counts as relaxed if no force is over 0.15 eV/Å. A learned potential proposes how the ions follow a strain or a field, and directions in which it slides are pinned. That can leave one cell's modulus a fifth too high. The moduli are Voigt's averages, an upper bound. Neighbours are counted within 1.32 times the cation's usual distance to its three nearest anions, and their means are over the cations. The mean bond length averages each kind of bond's median. The formation energy is from the elements' crystals and molecules, whose runs had their own cutoff and k-meshes, with no correction. The electrons' responses are plain r²SCAN's. The spectrum is of independent electrons on a finer mesh, with the empty bands raised by HSE06's shift. Tauc's line is fitted where α is 30,000 to 200,000 per cm, and no gap is given where it ends well below the cells' lowest transitions. The index is at 633 nm, from ε∞ in a finite field, with that spectrum's dispersion.", "check_against_measurements": {"summary": "Against measurements on dense films and bulk glasses of oxides and oxynitrides, this method's mean error, and its root-mean-square error in a change, were: density 1% low and 5% (45 cases); Young's modulus 18% low and 21% (29 cases); index 1% high and 3% (34 cases); dielectric constant κ 3% low and 37% (76 cases); Tauc gap 13% low and 23% (31 cases, and 1 with no value). Over amorphous materials of all sorts, they were 1% high and 2% for 50 bond lengths, and 1% high and 13% for 53 coordination numbers. No formation energy or thermal conductivity was compared.", "properties": {"density": {"bar": "met", "least_change_taken_as_resolved": "12%"}, "Young's modulus": {"bar": "missed, with an error in a change of 21% (23% among films), against a bar of 11% and 64% for predicting no change", "least_change_taken_as_resolved": "26%"}, "refractive index": {"bar": "missed, with an error in a change of 4.1% among films, against a bar of 3.5% and 19% for predicting no change", "least_change_taken_as_resolved": "7%"}, "dielectric constant κ": {"bar": "missed, with an error in a change of 37% (45% among films), against a bar of 15% and 90% for predicting no change", "least_change_taken_as_resolved": "57%"}, "Tauc gap": {"bar": "missed, with an error in a change of 23%, against a bar of 9% and 39% for predicting no change", "least_change_taken_as_resolved": "26%"}, "mean bond length": {"bar": "missed, with an error in a change of 2.7% among films, against a bar of 2% and 22% for predicting no change", "least_change_taken_as_resolved": "4%"}, "mean coordination number": {"bar": "missed, with an error in a change of 13% (15% among films), against a bar of 10% and 69% for predicting no change", "least_change_taken_as_resolved": "17%"}}}, "density_g_per_cm3": {"mean": 7.021, "standard_error": 0.107, "cells": 6}, "youngs_modulus_gpa": {"mean": 106.753, "standard_error": 6.522, "cells": 6}, "refractive_index": {"mean": 2.149, "standard_error": 0.012, "cells": 4}, "static_dielectric_constant": {"mean": 20.609, "standard_error": 0.975, "cells": 4}, "tauc_gap_ev": {"mean": 4.465, "standard_error": 0.091, "cells": 4}, "mean_coordination": {"mean": 5.586, "standard_error": 0.053, "cells": 6}, "mean_bond_length_angstrom": {"mean": 1.948, "standard_error": 0.004, "cells": 6}, "formation_energy_ev_per_atom": {"mean": -2.936, "standard_error": 0.009, "cells": 6}, "reuss_lower_bound_on_youngs_modulus_gpa": 99.039, "neighbours": {"Ge": {"O": {"number": 4.278, "median_distance_angstrom": 1.761}}, "O": {"Ge": {"number": 0.186, "median_distance_angstrom": 1.761}, "Ta": {"number": 1.85, "median_distance_angstrom": 1.967}, "Ti": {"number": 0.312, "median_distance_angstrom": 1.945}}, "Ta": {"O": {"number": 5.803, "median_distance_angstrom": 1.967}}, "Ti": {"O": {"number": 5.375, "median_distance_angstrom": 1.945}}}, "spectrum": {"note": "Near and below the gap it includes the defect states that so fast a quench leaves.", "photon_energy_ev": [3.5, 4.0, 4.5, 5.0, 5.5, 6.0, 6.5, 7.0, 7.5], "epsilon_2": [0.0, 0.0, 0.051, 0.746, 2.507, 4.38, 5.388, 5.525, 5.401]}, "notes_on_the_results": {"remarks": ["HSE06's highest filled and lowest empty levels at Γ, which may be a defect's, lie 4.44, 4.53, 4.43, 4.73 eV apart in the cells. It puts the six levels on each side of the gap 1.16 eV further apart, on average, than r²SCAN does.", "Tauc's line is fitted to the cells' mean r²SCAN spectrum of independent electrons, raised by that much, where α is 30,000 to 200,000 cm⁻¹. α first reaches 10,000 cm⁻¹ at 4.60 eV and 100,000 cm⁻¹ at 5.10 eV.", "The cells' own indices are 2.113, 2.160, 2.154, 2.169, and those cells' mean density is 7.116 g/cm³."]}, "run_times": ["melt and quench on the learned potential PET-MAD-S 1.6 (with VASP's single points, to correct its pressure), 6 runs (98 atoms): 8,061 to 12,306 s each on 4 vCPUs (AMD EPYC).", "r²SCAN+rVV10 relaxation in VASP, 6 runs (98 atoms): 670 to 5,166 s each on 16 vCPUs (AMD EPYC, Intel Xeon).", "r²SCAN response to a field in VASP, 4 runs (98 atoms): 1,367 to 2,486 s each on 16 vCPUs (AMD EPYC, Intel Xeon).", "r²SCAN+rVV10 force constants in VASP, 4 runs (98 atoms): 969 to 2,030 s each on 16 vCPUs (AMD EPYC, Intel Xeon).", "r²SCAN+rVV10 elastic constants in VASP, 6 runs (98 atoms): 2,000 to 2,940 s each on 16 vCPUs (AMD EPYC, Intel Xeon).", "HSE06 levels in VASP, 4 runs (98 atoms): 221 to 296 s each on 16 vCPUs (AMD EPYC, Intel Xeon).", "r²SCAN optical spectrum in VASP, 4 runs (98 atoms): 527 to 928 s each on 16 vCPUs (AMD EPYC, Intel Xeon)."]}